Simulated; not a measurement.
{"formula": "YPtGe2", "space_group": "Immm", "property": "pair of antisites", "of": {"defect": "Ge and Pt on each other's sites", "charge": 0}, "method": {"name": "r²SCAN supercell, relaxed in a fixed cell", "program": "dft", "known_error": "It wasn't checked against measurement; in our tests larger cells changed it by up to 0.52 eV, and may change it by more where the two atoms aren't neighbours or leave their sites."}, "notes": ["Two nearby atoms of unlike elements, from among Ge, Pt and Y, were exchanged in a supercell of 48 atoms that repeats every 9.5 Å, and all atoms were relaxed in the fixed cell.", "An element's sites are numbered in the order in which the structure lists them.", "The values leave out spin–orbit coupling."], "structure": {"cell": {"a": 4.323, "b": 8.699, "c": 16.436}, "sites": [["Y", "4g", 0, 0.2381, 0], ["Y", "4i", 0, 0, 0.2008], ["Pt", "8l", 0, 0.2474, 0.3518], ["Ge", "4i", 0, 0, 0.4275], ["Ge", "4j", 0.5, 0, 0.0739], ["Ge", "8l", 0, 0.3496, 0.2014]], "relaxed_in": "r²SCAN", "starting_structure": "a calculated one from the Materials Project"}, "values": {"energy_to_exchange_two_nearby_atoms_eV": 1.59}, "ground_state": {"method": "r²SCAN", "program": "dft", "energy_above_hull_meV_per_atom": 0, "magnetic_order": "none"}, "notes_on_the_results": {"notes": ["The cheapest pair that stays exchanged is Ge1–Pt (2.49 Å), whose exchange takes 1.59 eV.", "The mean distance to the atoms that were nearest to each site goes from 2.45 to 2.51 Å with Pt on Ge1's site (2 Ge and 1 Pt, which end at 2.39 to 2.72 Å) and from 2.52 to 2.64 Å with Ge on Pt's site (1 Pt and 4 Ge, which end at 2.43 to 3.18 Å). Those atoms are each site's nearest before the swap, and needn't be so afterwards. The only distance that shortens by 0.4 Å or more, to under 3.6 Å, is Ge–Ge, from 3.30 to 2.72 Å.", "One Y lies 6.9 Å away, about as far as the supercell reaches, yet its bond to one Ge, which is 4.9 Å from the defect, goes from 3.36 to 3.60 Å. So the distortion may be that of the defect and its copies together, and a lone one's may differ. A learned potential (PET-OMat) gave DFT its first guesses, and found no other low minimum by pushing the atoms around this pair, leaving aside any in which it goes back. Also relaxed: Ge2–Pt (2.51 Å), 0.06 eV higher; Ge3–Pt (2.48 Å), 0.17 eV higher; Ge3–Pt (2.63 Å), 0.93 eV higher; Ge3–Y1 (3.45 Å), 1.48 eV higher; Ge1–Y1 (3.36 Å), 1.61 eV higher; another Ge1–Y1 (3.36 Å), 1.66 eV higher; Ge1–Y1 (6.88 Å), 2.61 eV higher; another Ge1–Y1 (6.88 Å), 2.61 eV higher; Pt–Y1 (5.50 Å) from its first guess, 2.87 eV higher; Pt–Y1 (5.37 Å), 3.06 eV higher; Pt–Y1 (5.50 Å) from a pushed guess, 3.24 eV higher. Part of that comparison is only on the relaxation's coarser k-points. Pt–Y2 (3.28 Å), Pt–Y1 (3.26 Å), Ge2–Y1 (3.23 Å), another Ge2–Y1 (3.23 Å) and a third Ge2–Y1 (3.23 Å) don't count, since on relaxing one of the two atoms goes back to its own site. Further pairs were relaxed only with that potential, which puts Ge3–Y2 (2.99 Å), Ge3–Y2 (3.04 Å), Ge1–Y2 (3.73 Å) and 4 more higher, though it can misrank them."]}, "run_times": {"this_property": ["The learned potential PET-OMat, relaxations of a supercell with an antisite pair, 2 runs (48 atoms): 61 s (9 defect positions) and 77 s (14 defect positions) on 16 vCPUs (AMD EPYC).", "r²SCAN relaxation in a fixed cell, 18 runs (48 atoms, 3×3×3 k-mesh): from 96 s (6 steps) to 5.9 min (30 steps) on 16 vCPUs (AMD EPYC), summing to 47 min.", "r²SCAN single point, 37 runs: from 67 s (16 atoms, 504 k-points) to 3.5 min (48 atoms, 168 k-points) on 16 vCPUs (AMD EPYC), summing to 73 min.", "r²SCAN single point (16 atoms, 81 k-points): 33 s on 4 vCPUs (AMD EPYC).", "Together these used 33 vCPU-hours.", "Its runs, timed or not, include those on the perfect crystal."]}}